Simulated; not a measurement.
{"formula": "DyNiSb2", "space_group": "P4/nmm", "property": "optical response and colour of a metal", "method": {"name": "r²SCAN", "program": "our DFT code", "known_error": "In our tests on 21 metals, its reflectance near 633 nm missed the measured one by 4 percentage points in the median, but by 19 to 28 in copper, TiN and AuAl₂, and in an earlier test by 38 in VN."}, "notes": ["The spectrum is that of independent particles, without local fields or spin–orbit coupling. The free electrons' damping isn't calculated, but taken as 0.1 eV. The transitions between bands are smeared by 0.1 eV, and their lifetimes, which would smooth peaks and dips, are left out.", "A reflectance is a flat surface's at normal incidence, and the colour is that of its mirror reflection in daylight. They and ε are means over polarisations. The film is free-standing and has that mean ε, and the sunlight is AM1.5G. The sphere is far smaller than the wavelength, and a value for a range is a mean over photon energy. The dip is the lowest clear local minimum from 390 to 750 nm, and its place is only rough.", "The 4f electrons of Dy are held in the core, so every transition from or to them is missing.", "The lowest plasmon is taken as the first energy at which ε₁ rises through zero with an ε₂ under 2, or under 5 if that zero is sharp. The strongest peak of energy loss can lie far higher. Over 8 eV ε₁ often grazes zero, so the plasmon can be many eV wide, and another zero could have counted. Its energy hasn't been tested against measurement.", "The remaining notes are on the crystal's structure and ground state.", "Dy is calculated as trivalent, with its 4f electrons held in the core, so their moment and levels are left out. Its PAW file is pslibrary's, regenerated with an added f projector that was set by agreement with VASP.", "The ground state's values with spin–orbit coupling are our DFT code's without it, plus the changes that VASP finds in r²SCAN, since our DFT code can't add it with our PAW files that hold 4f electrons in the core."], "structure": {"origin_choice": 2, "cell": {"a": 4.331, "c": 9.403}, "sites": [["Dy", "2c", 0.25, 0.25, 0.2384], ["Ni", "2a", 0.75, 0.25, 0], ["Sb", "2b", 0.75, 0.25, 0.5], ["Sb", "2c", 0.25, 0.25, 0.8616]], "relaxed_in": "r²SCAN", "starting_structure": "a calculated one from the Materials Project"}, "values": {"unscreened_plasma_energy_of_free_electrons_eV": 4.28, "least_unscreened_plasma_energy_over_polarisations_eV": 2.59, "polarisation_of_plasmon_and_onset": "across c", "lowest_plasmon_eV": 16.26, "interband_onset_eV": null, "reflectance_percent": {"450 nm": 53, "550 nm": 41, "633 nm": 49, "650 nm": 51}, "permittivity_at_633_nm": {"ε1": -2.0, "ε2": 8.9}, "dip_in_reflectance": {"wavelength_nm": 560, "reflectance_percent": 40}, "interband_ε2": {"0.5 eV": 98, "0.75 eV": 54, "1 eV": 30, "1.25 eV": 23, "1.5 eV": 14, "2 eV": 8.7, "3 eV": 11, "5 eV": 8.8}, "plasmonic_quality_−ε1/ε2_at_633_nm": 0.23, "colour_CIELAB": {"L*": 72, "a*": 6, "b*": -9, "C*": 11}, "sunlight_absorbed_by_an_opaque_piece_percent": 40, "daylight_through_a_10_nm_film_percent": 37, "width_of_hyperbolic_range_eV": 0.0, "absorption_of_a_small_sphere_in_water_um2_per_um3": {"400 to 700 nm": 18, "700 to 1350 nm": 6.1}, "mean_interband_ε2_from_800_to_2500_nm": 38}, "ground_state": {"method": "r²SCAN", "program": "our DFT code", "energy_above_hull_meV_per_atom": 62, "magnetic_order_without_4f_moments": "none"}, "notes_on_the_results": {"notes": ["The free electrons' plasma energy is 4.28 eV (4.9 across c and 2.6 along c). The plasmon is given for light polarised across c, where the crystal conducts best. That polarisation's ε₁ first rises through zero at 2.19 eV, but with an ε₂ of 10 that is too damped to count as a plasmon. The lowest zero that is sharp, or has little loss, is the plasmon at 16.26 eV.", "Up to 8 eV, the mean ε₂ of the transitions between bands has a local peak of 18 at 2.5 eV. For light polarised across c, the ε₂ of the transitions between bands is already over 1 at 0.3 eV, the lowest energy that is looked at, so no onset is given. A clear window, in which it stays under 1 just above the plasmon, is looked for only where the plasmon lies under 5 eV.", "At 633 nm, by axis, ε is −6.0 + 9.6i across c and 6.0 + 7.4i along c. Depending on the polarisation, it reflects 58% across c and 31% along c, a contrast of 27 points.", "Between 0.5 and 5 eV, a small sphere of it in water absorbs with its most prominent peak at 2.06 eV, where its cross-section for each volume is 19 μm² per μm³ and ε is −3.3 + 9.5i for the polarisation that absorbs most. By 5 eV that cross-section has risen further, to 51. The sphere's plasmon needs ε₁ near −3.5 and a small ε₂.", "From 2.48 eV to 4.57 eV, ε₁ is negative for one polarisation and positive for another, and that is the widest of several such stretches. But to count as hyperbolic it has to be larger in size than ε₂ in both, and no such range is 0.05 eV wide. Within that stretch it comes nearest at 2.76 eV, where ε is −7.2 + 13i across c and 6.3 + 12i along c."]}, "run_times": {"this_property": ["Our DFT code, r²SCAN single point with independent-particle optics (8 atoms, 384 k-points, 71 empty bands): 18 min on 4 vCPUs (AMD EPYC)."]}}